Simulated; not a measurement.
{"formula": "Mg14ZrZn", "space_group": "P-6m2", "property": "optical response and colour of a metal", "method": {"name": "r²SCAN", "program": "dft", "known_error": "In our tests on 21 metals, its reflectance near 633 nm missed the measured one by 4 percentage points in the median, but by 19 to 28 in copper, TiN and AuAl₂, and in an earlier test by 38 in VN."}, "notes": ["The spectrum is that of independent particles, without local fields or spin–orbit coupling. The free electrons' damping isn't calculated, but taken as 0.1 eV. The transitions between bands are smeared by 0.1 eV, and their lifetimes, which would smooth peaks and dips, are left out.", "A reflectance is a flat surface's at normal incidence, and the colour is that of its mirror reflection in daylight. They and ε are means over polarisations. The film is free-standing and has that mean ε, and the sunlight is AM1.5G. The sphere is far smaller than the wavelength, and a value for a range is a mean over photon energy. The dip is the lowest clear local minimum from 390 to 750 nm, and its place is only rough.", "The lowest plasmon is taken as the first energy at which ε₁ rises through zero with an ε₂ under 2, or under 5 if that zero is sharp. The strongest peak of energy loss can lie far higher. Over 8 eV ε₁ often grazes zero, so the plasmon can be many eV wide, and another zero could have counted. Its energy hasn't been tested against measurement."], "caution": "The crystal's structure or ground state is in some doubt; see the notes after the results.", "structure": {"cell": {"a": 6.34, "c": 10.048}, "sites": [["Mg", "2g", 0, 0, 0.2412], ["Mg", "3j", 0.8281, 0.1719, 0], ["Mg", "3k", 0.8361, 0.1639, 0.5], ["Mg", "6n", 0.495, 0.505, 0.2555], ["Zr", "1c", "1/3", "2/3", 0], ["Zn", "1d", "1/3", "2/3", 0.5]], "relaxed_in": "r²SCAN", "starting_structure": "a calculated one from the Alexandria database"}, "values": {"unscreened_plasma_energy_of_free_electrons_eV": 3.97, "least_unscreened_plasma_energy_over_polarisations_eV": 3.2, "polarisation_of_plasmon_and_onset": "across c", "lowest_plasmon_eV": 11.45, "interband_onset_eV": null, "reflectance_percent": {"450 nm": 77, "550 nm": 76, "633 nm": 79, "650 nm": 79}, "permittivity_at_633_nm": {"ε1": -24, "ε2": 20}, "dip_in_reflectance": {"wavelength_nm": 520, "reflectance_percent": 75}, "interband_ε2": {"0.5 eV": 128, "0.75 eV": 101, "1 eV": 74, "1.25 eV": 49, "1.5 eV": 37, "2 eV": 19, "3 eV": 7.6, "5 eV": 1.2}, "plasmonic_quality_−ε1/ε2_at_633_nm": 1.2, "colour_CIELAB": {"L*": 90, "a*": 2, "b*": 0, "C*": 2}, "sunlight_absorbed_by_an_opaque_piece_percent": 21, "daylight_through_a_10_nm_film_percent": 20, "width_of_hyperbolic_range_eV": 0.0, "absorption_of_a_small_sphere_in_water_um2_per_um3": {"400 to 700 nm": 9.9, "700 to 1350 nm": 2.3}, "mean_interband_ε2_from_800_to_2500_nm": 75}, "ground_state": {"method": "r²SCAN", "program": "dft", "energy_above_hull_meV_per_atom": 57, "magnetic_order": "none"}, "notes_on_the_results": {"notes": ["The free electrons' plasma energy is 3.97 eV (4.3 across c and 3.2 along c). The plasmon is given for light polarised across c, where the crystal conducts best. With the transitions between bands, the lowest plasmon lies at 11.45 eV, where that polarisation's ε₁ rises through zero and ε₂, with the free electrons' part, is 0.16.", "For light polarised across c, the ε₂ of the transitions between bands is already over 1 at 0.3 eV, the lowest energy that is looked at, so no onset is given. A clear window, in which it stays under 1 just above the plasmon, is looked for only where the plasmon lies under 5 eV.", "At 633 nm, depending on the polarisation, it reflects 78% across c and 81% along c, a contrast of 3 points.", "The absorption of a small sphere of it in water has no strong, clear peak between 0.5 and 5 eV, but rises to 223 μm² per μm³ by 5 eV. The sphere's plasmon needs ε₁ near −3.5 and a small ε₂.", "From 0.41 eV to 0.88 eV, ε₁ is negative for one polarisation and positive for another. But to count as hyperbolic it has to be larger in size than ε₂ in both, and no such range is 0.05 eV wide. Within that stretch it comes nearest at 0.53 eV, where ε is −71 + 156i across c and 43 + 96i along c.", "The remaining notes are on the crystal's structure and ground state.", "Another structure of this formula, one from the Materials Project in space group Amm2, lies 6 meV per atom below the crystal."]}, "run_times": {"this_property": ["r²SCAN single point with independent-particle optics (16 atoms, 245 k-points, 191 bands, k·p interpolation between the k-points): 2.4 min on 4 vCPUs (AMD EPYC)."]}}